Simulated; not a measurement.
{"formula": "Cu2Au8Ge", "space_group": "Immm", "property": "Mössbauer parameters", "of": {"nucleus": "197Au"}, "method": {"name": "r²SCAN", "program": "dft", "known_error": "Those of linear gold(I) were 11 to 38% too small, and those of square-planar gold(III) up to 1.9 mm/s off, most of all where the measured one is near zero."}, "notes": ["Spin–orbit coupling is left out, which can move the gradients at and beside Au. In our tests it moved some heavy elements' by next to nothing, and Bi's in Bi₂Se₃ by over half.", "Where the asymmetry is near 1, the signs and Vzz's axis say little."], "values": {"sites": {"Au1": {"isomer_shift_mm_per_s": null, "quadrupole_splitting_mm_per_s": 0.91, "Vzz_1e21_V_per_m2": 7.45, "asymmetry": 0.97}, "Au2": {"isomer_shift_mm_per_s": null, "quadrupole_splitting_mm_per_s": -0.62, "Vzz_1e21_V_per_m2": -5.37, "asymmetry": 0.77, "Vzz_axis": "along b"}, "Au3": {"isomer_shift_mm_per_s": null, "quadrupole_splitting_mm_per_s": 0.68, "Vzz_1e21_V_per_m2": 6.02, "asymmetry": 0.61, "Vzz_axis": "towards a neighbouring Cu"}}}, "structure": {"cell": {"a": 4.164, "b": 7.497, "c": 11.888}, "sites": [["Cu", "4i", 0, 0, 0.1929], ["Au", "4g", 0, 0.1823, 0], ["Au", "4j", 0.5, 0, 0.3562], ["Au", "8l", 0, 0.2801, 0.339], ["Ge", "2c", 0.5, 0.5, 0]], "relaxed_in": "r²SCAN", "starting_structure": "a calculated one from the Alexandria database"}, "ground_state": {"method": "r²SCAN", "program": "dft", "energy_above_hull_meV_per_atom": 83, "magnetic_order": "none"}, "notes_on_the_results": {"notes": ["The parameters are for atoms at rest. Velocities are for the γ ray of 77.3 keV. The splitting has the sign of eQVzz, for the ground level's tabulated quadrupole moment Q of +547 mb (Stone, IAEA, INDC(NDS)-0833, 2021). A site's number counts its element's sites in the structure's order.", "At Au1 the isomer shift comes out as +0.39 mm/s.", "At Au1 the asymmetry is so near 1 that the quadrupole splitting and Vzz have no sign.", "At Au2 the isomer shift comes out as +0.35 mm/s.", "At Au3 the isomer shift comes out as +0.40 mm/s.", "By Löwdin's projections in the DFT code, Au1's d orbitals hold 9.76 electrons, and dxy + dx²−y² − (dxz + dyz)/2 − dz² is +0.01, with z along the axis of Vzz; Au2's d orbitals hold 9.71 electrons, and dxy + dx²−y² − (dxz + dyz)/2 − dz² is −0.04, with z along the axis of Vzz; Au3's d orbitals hold 9.75 electrons, and dxy + dx²−y² − (dxz + dyz)/2 − dz² is −0.03, with z along the axis of Vzz. These counts move charge from anions to cations, so they compare only between sites with like neighbours, and to about 0.03 electron. A positive imbalance makes Vzz more positive, but uneven p orbitals, which aren't counted, often outweigh it.", "The isomer shift is against a source in Pt, from the density at the nucleus by a straight line that is fitted to the measured shifts of 12 sites. It misses those by nearly a fifth of their range, so the shift isn't given as a value."]}, "run_times": {"this_property": ["r²SCAN single point with electric field gradients (11 atoms, 1,080 k-points): 98 s on 4 vCPUs (Intel Xeon).", "r²SCAN single point with electric field gradients on a coarser k-mesh as a check (11 atoms, 540 k-points): 48 s on 4 vCPUs (Intel Xeon).", "r²SCAN single point (11 atoms, 540 k-points): 21 s on 16 vCPUs (Intel Xeon).", "Together these used 15 vCPU-minutes."]}}